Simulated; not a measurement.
{"formula": "Rh4Zn3Si", "space_group": "I4/mmm", "property": "plasma frequency and Fermi velocity", "method": {"name": "r²SCAN", "program": "The DFT code and BoltzTraP2 26.3.1", "known_error": "In our tests on 28 metals, its plasma frequencies missed the measured ones by 13% in the median and were mostly too high, most of all in the magnets Fe and FeSn, at 1.7 and 2.6 times the measured."}, "notes": ["BoltzTraP2 interpolated the bands from 180 irreducible k-points. The sums over the Fermi surface are at 300 K, without spin–orbit coupling. The plasma frequency is Drude's, unscreened. All electrons are taken to have one mean free path λ, which isn't calculated. Correlations that make electrons heavier are left out."], "values": {"plasma_frequency_eV": 5.95, "rms_fermi_velocity_1e5_m_per_s": 8.09, "resistivity_times_mean_free_path_1e-16_ohm_m2": 11.9, "lowest_plasma_frequency_eV": 5.72, "highest_plasma_frequency_eV": 6.06, "resistivity_times_mean_free_path_along_best_axis_1e-16_ohm_m2": 11.4, "resistivity_times_mean_free_path_along_worst_axis_1e-16_ohm_m2": 12.9}, "structure": {"cell": {"a": 4.177, "c": 11.93}, "sites": [["Rh", "8g", 0, 0.5, 0.1197], ["Zn", "2a", 0, 0, 0], ["Zn", "4e", 0, 0, 0.2474], ["Si", "2b", 0, 0, 0.5]], "relaxed_in": "r²SCAN", "starting_structure": "a calculated one from the Alexandria database"}, "ground_state": {"method": "r²SCAN", "program": "dft", "energy_above_hull_meV_per_atom": 12, "magnetic_order": "none"}, "notes_on_the_results": {"notes": ["The plasma frequency is 6.06 eV in the ab plane and 5.72 along c, with a root mean square of 5.95. On their own k-mesh, these sums have 0.27 states per eV and atom at the Fermi level.", "The resistivity times λ is 11.4 × 10⁻¹⁶ Ω m² in the ab plane and 12.9 along c, with a harmonic mean of 11.9.", "The remaining notes are on the crystal's structure and ground state.", "The crystal lies 12 meV per atom above another structure of this formula, one built by analogy with a form of Rh₄Zn₃In, in space group R-3m."]}, "run_times": {"this_property": ["r²SCAN single point with band energies, 2 runs (8 atoms, 512 k-points): 18 s (bands at 87 k-points) and 26 s (bands at 180 k-points) on 4 vCPUs (Intel Xeon).", "r²SCAN single point with band energies (8 atoms, 512 k-points, bands at 320 k-points): 13 s on 16 vCPUs (Intel Xeon).", "BoltzTraP2, band interpolation and Boltzmann transport, 2 runs (8 atoms, 6 bands): 11 s (87 irreducible k-points) and 12 s (180 irreducible k-points) on 4 vCPUs (AMD EPYC).", "Together these used 7.9 vCPU-minutes."]}}